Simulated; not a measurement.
{"formula": "MnFeCoGe", "space_group": "F-43m", "property": "magnetocrystalline anisotropy and orbital moments", "method": {"name": "r²SCAN with spin–orbit coupling, by second variation with a local stand-in for r²SCAN's exchange–correlation kernel in the spins' response", "program": "dft", "known_error": "We haven't tested its orbital moments against measurements."}, "notes": ["Orbital moments are means over a site's atoms, within atomic spheres, in second variation, and positive where parallel to the atom's spin.", "The finest k-mesh has 729 points, with 39 empty bands and a smearing of 0.1 eV.", "The remaining notes are on the crystal's structure and ground state.", "r²SCAN puts the magnetic metals Cr, Fe and Co too low in energy beside many of their compounds, so one that has been made can seem unstable, most of all where that element is among its competing phases.", "r²SCAN can give a metal moments that are too large, or that the real one lacks, and can choose the wrong order."], "values": {"anisotropy_constant_MJ_per_m3": null, "spin_magnetisation_T": 1.03, "orbital_moments_μB": {"spins along a": {"Mn": 0.014, "Fe": -0.026, "Co": 0.02}}}, "measured": ["Measured: saturation moment per atom 1.05 μB (polycrystal, 3 K, vibrating sample magnetometry).", "Measured: saturation moment per atom 1.02 μB (polycrystal, 5 K, saturation magnetisation)."], "structure": {"cell": {"a": 5.672}, "sites": [["Mn", "4a", 0, 0, 0], ["Fe", "4c", 0.25, 0.25, 0.25], ["Co", "4d", 0.75, 0.75, 0.75], ["Ge", "4b", 0.5, 0.5, 0.5]], "relaxed_in": "r²SCAN", "starting_structure": "a calculated one from the Materials Project"}, "ground_state": {"method": "r²SCAN", "program": "dft", "energy_above_hull_meV_per_atom": 129, "magnetic_order": "ferromagnetic"}, "notes_on_the_results": {"notes": ["Spin–orbit coupling is added to the collinear state by second variation. In r²SCAN the spin moments within atomic spheres are Mn 2.96, Fe 0.21, Co 1.04 μB.", "The crystal and its order are cubic, so to second order in the coupling no direction is favoured. The fourth-order constant that is left isn't calculated. In a metal it is usually some hundredths of a MJ/m³, but can be much more where an atom has a large orbital moment."]}, "run_times": {"this_property": ["r²SCAN single point with force-theorem magnetic anisotropy (4 atoms, 9×9×9 k-mesh, spin-polarised): 22 s on 4 vCPUs (AMD EPYC)."]}}